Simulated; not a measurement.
{"formula": "K2Li2ZrO4", "space_group": "C2/m", "property": "band gap", "method": {"name": "HSE06, without phonons or spin–orbit coupling, but for the values that name the coupling", "program": "dft", "known_error": "In our tests on crystals other than halides to which it gave 4 to 6 eV, HSE06 missed 14 measured band gaps by 0.4 eV on average, nearly always too narrow, and 28 edges of absorption by as much, either way."}, "notes": ["Coordinates of k are in the reciprocal axes of the conventional cell."], "structure": {"cell": {"a": 12.031, "b": 3.292, "c": 6.265, "beta": 110.34}, "sites": [["K", "4i", 0.14, 0, 0.5624], ["Li", "4i", 0.3178, 0, 0.0172], ["Zr", "2a", 0, 0, 0], ["O", "4i", 0.1866, 0, 0.1373], ["O", "4i", 0.4834, 0, 0.209]], "relaxed_in": "r²SCAN", "starting_structure": "a calculated one from the Alexandria database"}, "values": {"band_gap_eV": 5.33, "gap_type": "indirect", "valence_top_at": "zone-boundary point k = (1, 0, −0.5)", "conduction_bottom_at": "zone-boundary point k = (1, 0, 0)", "least_direct_gap_eV": 5.42, "least_direct_gap_at": "zone-boundary point k = (1, 0, 0)", "band_gap_with_spin_orbit_eV": 5.33}, "ground_state": {"method": "r²SCAN", "program": "dft", "energy_above_hull_meV_per_atom": 1, "band_gap_eV": 4.28, "magnetic_order": "none"}, "notes_on_the_results": {"notes": ["Spin–orbit coupling doesn't change the gap in r²SCAN on this structure, and so is taken not to change HSE06's."]}, "run_times": {"this_property": ["HSE06 single point with band energies (9 atoms, 48 k-points, bands at 5 k-points): 9 s on 16 vCPUs (Intel Xeon).", "r²SCAN+SOC single point with band energies (9 atoms, 80 k-points, with a search for the band edges over many further k-points): 15 s on 16 vCPUs (Intel Xeon).", "Together these used 6.4 vCPU-minutes.", "Of these, the runs added for a study of the band edges with spin–orbit coupling (methods run: r²SCAN+SOC) used 4.0 vCPU-minutes.", "A calculation may also rest on runs that weren't added for it."]}}